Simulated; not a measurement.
{"subject": "Segregation of Au to the coincidence interface of Cu(111) with bcc Ta(110)", "series": ["Guests at the coincidence interface of Cu(111) with bcc Ta(110), in which the guest changes", "Au at the interfaces of Cu (fcc), in which the other material or the faces that meet changes"], "method": "Plane-wave PAW r²SCAN, at a cutoff of 450 eV, with no spin–orbit coupling, zero-point energy or entropy. The periodic cell has 138 sites and one guest for every 0.78 nm² of the interface, 8.8 Å from its images. Its size is fixed, and its second interface, whose atoms are held, is 14.7 Å away across the Cu. The learned potential PET-MAD proposed forms at the interface from 43 starts. r²SCAN relaxed 7 of those forms, mostly the likeliest to be lowest. The perfect crystal, in a cell of 108 sites, was searched likewise. The starts had the guest both on sites and in holes, and an atom that it replaces goes to the perfect crystal. A guest beside a vacancy wasn't tried, and a large one may lie lower there. Nor was it tried on the sites of the Ta or inside that, where it may lie lower. Relaxations ran to 0.015 eV/Å, looser than the program's default, on 5 k-points with a Gaussian smearing of 0.25 eV. Each energy is a single point on 31 k-points, at a smearing of 0.15 eV, with a search for lower electronic states, extrapolated to no smearing. In those the program solves a few k-points and interpolates to the rest, which isn't its default, and the search's trials take a coarser mesh. The other cells' meshes are about as dense. The other methods are such single points on r²SCAN's lowest structures, scaled to their own volume of Cu: PBEsol (360 eV, lengths × 0.9964) and RPBE (360 eV, lengths × 1.0269). Neighbours are an element's atoms up to 1.25 times as far as its nearest. A segregation energy is a form's energy less that of the guest's lowest form in the perfect crystal, so a negative one means that the interface binds it. Whether the guest would dissolve or precipitate isn't tested.", "known_errors": "In our tests on 6 cases at interfaces, twice the area moved the lowest segregation energy by 0.04 eV on average (8% of the mean size, and at most 0.11 eV), and the change in the work of separation by 0.07 eV on average (8% of the mean size, and at most 0.18 eV). Harder searches on other potentials found a form over 0.05 eV lower, in the bulk or at the interface, in none of 20 random cases, and on the faces in 4 of 20. None of those tests had a compound wire or SiO2. ", "lab_check": "Too few measurements could be compared to pass or fail our segregation energies at interfaces. Against the only one, a loosely measured enthalpy at Al's interface with Al₂O₃, r²SCAN bound the guest too weakly, by 57% of the measured size.", "clean_interface": {"method": "r²SCAN", "surface_cells_of_wire_and_partner": [14, 10], "angle_between_their_shortest_lattice_vectors_deg": 10.2, "wire_strain_percent": 0, "partner_principal_strains_percent": [3.1, -2.7], "wire_thickness_A": 14.7, "partner_thickness_A": 9.2, "wire_atoms_in_a_full_layer": 14, "wire_atoms_added_at_the_interface": 0, "wires_outer_layers": [{"atoms": 14, "spacing_from_the_partners_first_layer_A": 2.31}], "pairs_across_the_interface": {"Cu-Ta": {"shortest_A": 2.53, "within_3.62_A": {"pairs_per_nm2": 58.1, "mean_A": 2.99}}}, "work_of_separation_J_m2": 3.49, "work_of_parting_one_layer_within_the_wire_J_m2": 3.08, "found_by": "learned potentials' searches over translations and the number of the wire's atoms, with the lowest forms relaxed in r²SCAN. The orientation and termination were chosen, and the interface was kept sharp."}, "in_the_perfect_crystal": [{"form": "in place of Cu", "r²SCAN": {"site_without_the_guest": {"neighbours": "12 Cu at a mean 2.53 Å", "Voronoi_volume_A3": 11.4}, "guest_to_neighbours_A": {"Cu": [2.6, 2.6, 2.6, 2.6, 2.6, 2.6, 2.6, 2.6, 2.6, 2.6, 2.6, 2.6]}, "guest_Voronoi_volume_A3": 12.4, "largest_move_of_the_host_A": 0.07, "guest_Bader_charge_e": -0.59}}], "at_the_interface": [{"form": "in place of Cu, 1.0 Å from the plane (the roomiest site)", "such_places_per_nm2": 1.29, "r²SCAN": {"site_without_the_guest": {"neighbours": "9 Cu at a mean 2.60 Å and 4 Ta at a mean 2.98 Å", "Voronoi_volume_A3": 13.2}, "guest_to_neighbours_A": {"Cu": [2.56, 2.57, 2.62, 2.63, 2.67, 2.68, 2.72, 2.76, 2.81], "Ta": [2.7, 2.94, 3.1, 3.17]}, "guest_Voronoi_volume_A3": 14.1, "largest_move_of_the_host_A": 0.18, "guest_Bader_charge_e": -0.9, "segregation_energy_eV": -0.38}}, {"form": "in place of Cu, 1.0 Å from the plane", "such_places_per_nm2": 1.29, "r²SCAN": {"site_without_the_guest": {"neighbours": "9 Cu at a mean 2.60 Å and 4 Ta at a mean 2.97 Å", "Voronoi_volume_A3": 13.2}, "guest_to_neighbours_A": {"Cu": [2.57, 2.57, 2.61, 2.62, 2.66, 2.69, 2.7, 2.79, 2.83], "Ta": [2.69, 2.97, 3.11, 3.17]}, "guest_Voronoi_volume_A3": 14.2, "largest_move_of_the_host_A": 0.13, "guest_Bader_charge_e": -0.89, "segregation_energy_eV": -0.38}}, {"form": "in place of Cu, 1.0 Å from the plane", "such_places_per_nm2": 1.29, "r²SCAN": {"site_without_the_guest": {"neighbours": "9 Cu at a mean 2.58 Å and 3 Ta at a mean 2.84 Å", "Voronoi_volume_A3": 13.0}, "guest_to_neighbours_A": {"Cu": [2.56, 2.57, 2.6, 2.62, 2.62, 2.7, 2.71, 2.73, 2.84], "Ta": [2.73, 2.91, 2.95, 3.39]}, "guest_Voronoi_volume_A3": 14.0, "largest_move_of_the_host_A": 0.22, "guest_Bader_charge_e": -0.9, "segregation_energy_eV": -0.33}}, {"form": "in place of Cu, 1.1 Å from the plane", "such_places_per_nm2": 1.29, "r²SCAN": {"site_without_the_guest": {"neighbours": "9 Cu at a mean 2.57 Å and 3 Ta at a mean 2.89 Å", "Voronoi_volume_A3": 13.1}, "guest_to_neighbours_A": {"Cu": [2.55, 2.58, 2.62, 2.62, 2.64, 2.64, 2.71, 2.77, 2.79], "Ta": [2.68, 3.0, 3.03]}, "guest_Voronoi_volume_A3": 14.2, "largest_move_of_the_host_A": 0.22, "guest_Bader_charge_e": -0.87, "segregation_energy_eV": -0.32}}, {"form": "in place of Cu, 1.0 Å from the plane", "such_places_per_nm2": 1.29, "r²SCAN": {"site_without_the_guest": {"neighbours": "9 Cu at a mean 2.58 Å and 3 Ta at a mean 2.84 Å", "Voronoi_volume_A3": 12.9}, "guest_to_neighbours_A": {"Cu": [2.56, 2.58, 2.59, 2.61, 2.62, 2.68, 2.75, 2.75, 2.84], "Ta": [2.72, 2.91, 2.99]}, "guest_Voronoi_volume_A3": 14.0, "largest_move_of_the_host_A": 0.2, "guest_Bader_charge_e": -0.89, "segregation_energy_eV": -0.32}}, {"form": "in place of Cu, 1.1 Å from the plane", "such_places_per_nm2": 1.29, "r²SCAN": {"site_without_the_guest": {"neighbours": "9 Cu at a mean 2.56 Å and 3 Ta at a mean 2.91 Å", "Voronoi_volume_A3": 13.0}, "guest_to_neighbours_A": {"Cu": [2.54, 2.59, 2.61, 2.63, 2.64, 2.65, 2.72, 2.74, 2.78], "Ta": [2.69, 2.98, 3.0, 3.35]}, "guest_Voronoi_volume_A3": 14.1, "largest_move_of_the_host_A": 0.32, "guest_Bader_charge_e": -0.88, "segregation_energy_eV": -0.31}}, {"form": "in place of Cu, 3.4 Å from the plane (the tightest site)", "such_places_per_nm2": 1.29, "r²SCAN": {"site_without_the_guest": {"neighbours": "12 Cu at a mean 2.52 Å", "Voronoi_volume_A3": 11.2}, "guest_to_neighbours_A": {"Cu": [2.56, 2.56, 2.57, 2.57, 2.57, 2.58, 2.58, 2.59, 2.59, 2.6, 2.62, 2.64]}, "guest_Voronoi_volume_A3": 12.2, "largest_move_of_the_host_A": 0.26, "guest_Bader_charge_e": -0.6, "segregation_energy_eV": 0.1}}], "lowest_form": {"segregation_energy_eV": {"r²SCAN": -0.38, "PBEsol": -0.4, "RPBE": -0.38}, "agreement": "The methods agree on the sign. In r²SCAN, PBEsol and RPBE the interface binds the guest. They span 0.02 eV, or 5% of the largest."}, "cohesion": {"method": "The cell is parted between its two materials by 13 Å of vacuum, with a dipole correction, and relaxed. The change in the work of separation is the guest's energy on the faces less that in its lowest form at the interface (Rice and Wang's measure), so a positive one strengthens it and a negative one embrittles it. This is ideal brittle parting, with no plasticity, and it matters only as far as the guest gathers there. r²SCAN relaxed 2 of the potential's forms on the faces. The two materials stay joined at the cell's second interface.", "lab_check": "This sort missed its lab check, of the sign of a guest's effect on adhesion. With the guest in the lowest form that counted on either face, r²SCAN (in some cases r²SCAN+rVV10) had the right sign in 12 of 13 cases where it lowers a measured adhesion, and in 6 of 11 where it raises one (3 of 11 before we found values on oxides' faces unsound, and stopped counting them). With the guest kept on the wire's face those were 9 of 13 and 9 of 11. Most of the measurements are loose, and a bare face can be far more reactive than a real one.", "doubts": ["Some of these results are doubtful; see the notes after them."], "with_the_guest_on_the_face_of_the_wire": {"form": "in place of Cu, 0.2 Å beyond the outermost plane of the face of Cu", "r²SCAN": {"site_without_the_guest": {"neighbours": "9 Cu at a mean 2.52 Å"}, "guest_to_neighbours_A": {"Cu": [2.59, 2.59, 2.59, 2.59, 2.59, 2.59, 2.7, 2.7, 2.7]}, "largest_move_of_the_host_A": 0.1, "guest_Bader_charge_e": -0.53, "change_in_work_function_eV": 0.05, "segregation_energy_eV": -0.63}, "change_in_work_of_separation_eV_per_guest": {"r²SCAN": -0.25, "PBEsol": -0.17, "RPBE": -0.14}, "at_this_coverage": {"r²SCAN": {"J_m2": -0.05, "percent_of_the_clean_work": -1.5}}, "agreement": "The methods agree on the sign. In r²SCAN, PBEsol and RPBE it lowers the work of this parting, which isn't the easiest. They span 0.11 eV, or 44% of the largest."}, "with_the_guest_on_the_face_of_the_other_material": {"form": "added, 2.0 Å beyond the outermost plane of the face of Ta", "r²SCAN": {"guest_to_neighbours_A": {"Ta": [2.7, 2.7, 2.97, 2.98]}, "largest_move_of_the_host_A": 0.12, "guest_Bader_charge_e": -0.75, "change_in_work_function_eV": -0.26, "segregation_energy_eV": -1.09}, "change_in_work_of_separation_eV_per_guest": {"r²SCAN": -0.72, "PBEsol": -0.5}, "at_this_coverage": {"r²SCAN": {"J_m2": -0.15, "percent_of_the_clean_work": -4.3}}}, "notes_on_the_results": {"doubts": ["The clean Cu parts more easily within itself, so this isn't where the joint would break, and its own atoms may also gain by staying on the other face."]}}, "structure": {"about": "The lowest form at the interface, relaxed in r²SCAN, in Å, from the guest outwards. The interface is normal to z.", "cell": [[7.585, 4.379, 0.0], [-2.528, 8.758, 0.0], [0.913, 1.747, 23.986]], "atoms": "Au 0.00 0.00 0.00; Cu -2.54 0.21 -0.23; Cu -1.24 -2.25 -0.02; Cu 0.17 -1.40 -2.21; Cu 1.32 2.27 -0.11; Cu 1.69 -2.06 -0.06; Cu -1.15 2.38 -0.42; Ta 1.45 0.38 2.24; Cu -1.11 0.82 -2.34; Cu 1.43 0.81 -2.21; Cu 2.80 0.18 -0.07; Ta -1.90 -0.54 2.18; Ta -0.84 2.11 2.11; Ta 0.35 -2.27 2.18; Cu -2.36 -1.35 -2.22; Cu 2.73 -1.33 -2.24; Cu 0.19 3.00 -2.41; Cu 0.34 -4.16 -0.16; Cu -3.68 -2.00 -0.13; Cu -3.55 2.38 -0.24; Cu -1.09 -3.54 -2.22; Cu -3.64 0.87 -2.33; Ta 2.42 3.01 2.16; Ta 3.66 -1.35 2.14; Cu 1.46 -3.51 -2.33; Cu 0.23 4.43 -0.45; Ta -0.25 -0.07 4.47; Cu -1.09 -0.63 -4.33; Cu -2.36 3.09 -2.38; Cu 1.42 -0.63 -4.30; Cu 3.97 0.85 -2.21; Cu 2.68 3.02 -2.26; Cu 4.09 -2.19 -0.28; Cu 0.19 1.55 -4.39; Ta -2.92 -3.13 2.17; Ta -4.18 1.25 2.11; Cu -2.34 -4.39 -0.13; Cu 0.16 -2.81 -4.32; Cu 2.63 4.45 -0.20; Ta 0.76 2.57 4.43; Ta 0.12 4.78 2.07; Ta 2.01 -1.83 4.45; Cu -2.34 1.58 -4.39; Cu 2.69 1.56 -4.30; Ta -2.53 1.68 4.39; Ta -0.66 -4.89 2.13; Ta -1.26 -2.70 4.47; Ta 3.04 0.81 4.49; Cu -2.37 -2.81 -4.30; Cu -3.61 -0.61 -4.33; Ta -3.54 -0.94 4.45; Cu 2.71 -2.79 -4.37; Cu 3.95 -0.61 -4.32; Cu -1.07 3.77 -4.40; Cu 1.47 5.22 -2.40; Cu 1.47 3.76 -4.41; Ta -1.52 4.30 4.39; Cu 0.18 0.11 -6.41; Cu -2.34 -5.71 -2.32; Cu -1.09 -4.98 -4.37; Cu -4.86 1.59 -4.40; Cu -1.10 -2.08 -6.38; Cu -2.34 0.13 -6.42; Cu 1.43 -2.08 -6.38; Cu 2.69 0.11 -6.37; Cu -1.06 2.32 -6.45; Ta 1.38 0.37 6.80; Cu 1.46 2.31 -6.44; Ta 1.76 5.20 4.40; Ta -1.90 -0.51 6.77; Ta -0.90 2.12 6.72; Ta 0.37 -2.25 6.78; Ta -2.27 -5.32 4.43; Cu -3.62 -2.07 -6.38; Cu 0.18 -4.26 -6.41; Cu -3.59 2.32 -6.45; Ta 2.39 3.00 6.75; Ta 3.66 -1.39 6.76; Cu 3.98 -2.07 -6.41; Cu 0.21 4.50 -6.44; Ta -4.17 1.24 6.72; Cu -2.36 -4.26 -6.38; Ta -2.91 -3.15 6.80; Ta 0.11 4.75 6.71; Cu 2.74 4.51 -6.45; Ta -0.63 -4.88 6.73; Cu 0.17 -1.34 -8.45; Cu -1.07 0.87 -8.50; Cu 1.45 0.86 -8.49; Cu -2.35 -1.31 -8.44; Cu 2.69 -1.35 -8.42; Cu 0.21 3.05 -8.53; Ta -0.28 -0.04 9.09; Cu -1.09 -3.54 -8.43; Cu 1.46 -3.54 -8.45; Cu -3.58 0.87 -8.54; Cu -2.32 3.05 -8.51; Ta 0.73 2.59 9.03; Ta 2.03 -1.83 9.05; Cu 2.73 3.06 -8.52; Ta -2.56 1.68 8.99; Ta -1.25 -2.72 9.10; Ta 3.01 0.79 9.08; Ta -3.58 -0.96 9.03; Cu -3.63 -3.52 -8.41; Ta -1.51 4.30 9.00; Cu 1.47 5.23 -8.50; Cu -2.34 -5.73 -8.45; Ta 1.76 5.18 9.01; Cu -1.07 -0.58 -10.50; Cu 1.47 -0.63 -10.49; Cu 0.20 1.59 -10.59; Ta -2.27 -5.35 9.04; Cu 0.20 -2.85 -10.45; Cu 2.75 1.61 -10.55; Cu -2.36 -2.77 -10.41; Cu -2.33 1.62 -10.67; Cu 3.95 -0.61 -10.42; Cu 2.71 -2.81 -10.50; Cu -3.58 -0.56 -10.63; Cu -1.07 3.78 -10.61; Cu 1.46 3.77 -10.61; Cu -1.22 1.97 11.22; Cu -2.52 -0.22 11.29; Cu -0.12 -0.38 11.60; Cu 1.21 1.76 11.42; Cu 2.30 -0.38 11.40; Cu 0.95 -2.61 11.31; Cu -1.08 -5.02 -10.51; Cu -4.88 1.57 -10.59; Cu -1.49 -2.46 11.61; Cu -0.04 4.16 11.23; Cu -4.03 1.79 11.23; Cu 3.61 -2.40 11.31; Cu 3.68 1.93 11.40; Cu 2.42 3.98 11.30; Cu -2.86 3.98 11.22; Cu 4.78 -0.20 11.45"}, "run_times": ["relaxations with the learned potential PET-MAD, which propose the guest's sites, 3 runs (108 to 138 atoms): 86 to 259 s each on 16 vCPUs (AMD EPYC).", "r²SCAN relaxation, 13 runs (108 to 138 atoms): 80 to 679 s each on 8 vCPUs (AMD EPYC, Intel Xeon).", "r²SCAN single point, with a search for lower electronic states, in the DFT code, 9 runs (108 to 138 atoms): 354 to 2,092 s each on 16 vCPUs (AMD EPYC, Intel Xeon).", "PBEsol stresses of the perfect crystal, for its lattice, in the DFT code (1 atoms): 4 s on 16 vCPUs (AMD EPYC).", "PBEsol single point, with a search for lower electronic states, in the DFT code, 2 runs (108 atoms): 319 to 320 s each on 8 vCPUs (AMD EPYC).", "RPBE stresses of the perfect crystal, for its lattice, in the DFT code (1 atoms): 5 s on 16 vCPUs (AMD EPYC).", "RPBE single point, with a search for lower electronic states, in the DFT code, 2 runs (108 atoms): 384 to 466 s each on 8 vCPUs (AMD EPYC).", "r²SCAN single point, with a search for lower electronic states, in the DFT code (138 atoms): 59 s on one H200.", "PBEsol single point, with a search for lower electronic states, in the DFT code (138 atoms): 1,893 s on 16 vCPUs (Intel Xeon).", "PBEsol single point, with a search for lower electronic states, in the DFT code, 4 runs (138 to 139 atoms): 29 to 37 s each on one H100.", "RPBE single point, with a search for lower electronic states, in the DFT code (138 atoms): 2,193 s on 16 vCPUs (Intel Xeon).", "RPBE single point, with a search for lower electronic states, in the DFT code, 3 runs (138 to 139 atoms): 28 to 41 s each on one H100.", "r²SCAN relaxation (138 atoms): 17 s on one H200.", "r²SCAN relaxation, 2 runs (138 to 139 atoms): 16 to 18 s each on one H100.", "r²SCAN relaxation (138 atoms): 601 s on 16 vCPUs (Intel Xeon).", "r²SCAN single point, with a search for lower electronic states, in the DFT code, 3 runs (138 to 139 atoms): 87 to 103 s each on one H100.", "RPBE single point, with a search for lower electronic states, in the DFT code (138 atoms): 44 s on one H200."]}